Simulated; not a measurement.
{"formula": "TaNbO5", "space_group": "Cc", "property": "electric field gradients and quadrupole couplings", "method": {"name": "r²SCAN", "program": "dft", "known_error": "In our tests on 74 crystals, 83 quadrupole couplings of various elements lay typically 10% from the measured ones, and within 25% four times in five, though small ones can be far off."}, "notes": ["The gradients are for atoms at rest. Vzz is the tensor's principal value of largest size. A coupling is the size of eQVzz/h, for the isotope's tabulated quadrupole moment Q (Stone, IAEA, INDC(NDS)-0833, 2021). A site's number counts its element's sites in the structure's order.", "Spin–orbit coupling is left out, which can move the gradients at and beside Ta. In our tests it moved some heavy elements' by next to nothing, and Bi's in Bi₂Se₃ by over half.", "The remaining notes are on the crystal's structure and ground state.", "Another structure of this formula, one from our own calculations in space group P-1, lies 47 meV per atom below the crystal.", "In a wide-gap oxide of Ti, V, Nb, Ta, Mo or W, the gap in r²SCAN is typically 0 to 15% below the measured edge of absorption, by our tests."], "caution": "Some of these results are doubtful; see the notes after them.", "values": {"sites": {"Ta": {"Vzz_1e21_V_per_m2": 15.6, "asymmetry": 0.85, "isotope": "181Ta", "quadrupole_coupling_size_MHz": 1198, "highest_NQR_line_MHz": 237}, "Nb": {"Vzz_1e21_V_per_m2": -16.4, "asymmetry": 0.34, "Vzz_axis": "at 27° to its shortest bond (to O)", "isotope": "93Nb", "quadrupole_coupling_size_MHz": 127, "highest_NQR_line_MHz": 21.0}, "O1": {"Vzz_1e21_V_per_m2": -3.43, "asymmetry": 0.05, "isotope": "17O", "quadrupole_coupling_size_MHz": 2.12, "highest_NQR_line_MHz": 0.636}, "O2": {"Vzz_1e21_V_per_m2": -2.65, "asymmetry": 0.9, "isotope": "17O", "quadrupole_coupling_size_MHz": 1.64, "highest_NQR_line_MHz": 0.441}, "O3": {"Vzz_1e21_V_per_m2": 3.29, "asymmetry": 0.24, "isotope": "17O", "quadrupole_coupling_size_MHz": 2.04, "highest_NQR_line_MHz": 0.604}, "O4": {"Vzz_1e21_V_per_m2": 3.3, "asymmetry": 0.6, "isotope": "17O", "quadrupole_coupling_size_MHz": 2.05, "highest_NQR_line_MHz": 0.578}, "O5": {"Vzz_1e21_V_per_m2": -2.91, "asymmetry": 0.25, "isotope": "17O", "quadrupole_coupling_size_MHz": 1.8, "highest_NQR_line_MHz": 0.533}}}, "structure": {"cell": {"a": 8.301, "b": 6.425, "c": 7.726, "beta": 117.77}, "sites": [["Ta", "4a", 0, 0.0145, 0], ["Nb", "4a", 0.0032, 0.4426, 0.3179], ["O", "4a", 0.0026, 0.0965, 0.2367], ["O", "4a", 0.0305, 0.2961, 0.9322], ["O", "4a", 0.2405, 0.4505, 0.3386], ["O", "4a", 0.2679, 0.0347, 0.6163], ["O", "4a", 0.4852, 0.2049, 0.0181]], "relaxed_in": "r²SCAN", "starting_structure": "a calculated one from the Alexandria database"}, "ground_state": {"method": "r²SCAN", "program": "dft", "energy_above_hull_meV_per_atom": 50, "magnetic_order": "none"}, "notes_on_the_results": {"notes": ["By Löwdin's projections, Nb's d orbitals hold 3.01 electrons, and dxy + dx²−y² − (dxz + dyz)/2 − dz² is −0.14, with z along the axis of Vzz. These counts move charge from anions to cations, so they compare only between sites with like neighbours, and to about 0.03 electron. A positive imbalance makes Vzz more positive, but uneven p orbitals, which aren't counted, often outweigh it.", "Where the asymmetry is near 1, Vzz's sign and axis say little."]}, "run_times": {"this_property": ["r²SCAN single point with electric field gradients (14 atoms, 245 k-points): 8 s on 16 vCPUs (AMD EPYC).", "r²SCAN single point (14 atoms, 245 k-points): 12 s on 16 vCPUs (AMD EPYC).", "Together these used 5.3 vCPU-minutes."]}}